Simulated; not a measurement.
{"film": "TiSi", "face": "TiSi(210)", "precursor": "TiBr4", "co_reactants": ["SiH4"], "about": "A calculated cycle of thermal atomic layer deposition (ALD), in growth on one face of the film itself, so it says nothing of nucleation on another material. Its values are calculated, and use a measurement only where they say so. The precursor and the process may never have been tried, and volatility wasn't calculated. * marks an adsorbed species, (g) a gas and (s) a solid. Formulas show which atoms are joined, and no multiple bonds.", "caveat": "In rev-vdW-DF2's tests of this slab with Cl, CO and an adatom, a finer k-mesh than the energies' moved an energy of adsorption by up to 0.005 eV (0.3%), a wider cell (where the site was the same) by 0.006 eV (0.4%), and more held layers by 0.03 eV (1.6%), where the percentages are of those energies' mean size.", "series": ["Thermal ALD on TiSi(210) with SiH4, in which the metal's precursor changes", "Thermal ALD on TiSi(210) from TiBr4, in which the co-reactant changes", "Thermal ALD from TiBr4 and SiH4, in which the film or its face changes"], "conditions": "TiBr4 at 10 Pa for 2 s, then SiH4 at 100 Pa for 10 s, each followed by 5 s in vacuum.", "method": {"slab": "The slab was cut from the crystal at rev-vdW-DF2's lattice (a = 6.520, b = 3.632, c = 4.994 Å), and is 8.2 Å thick, with its lowest 56% of atoms held and Si outermost. In rev-vdW-DF2 it had the lowest surface energy of 38 endings of 9 low-index faces that aren't polar, each in its smallest cell, at chemical potentials midway between those of the film's equilibria with its two neighbouring solids.", "dft": "Plane-wave PAW DFT in our DFT code. Each adsorbed fragment and each step was calculated alone on a slab about 11 to 14 Å wide. Learned potentials proposed poses and paths, and rev-vdW-DF2 gave the structures and the adsorbates' harmonic vibrations. r²SCAN+rVV10, optB88-vdW and RPBE are single points on those. optB88-vdW is close kin to rev-vdW-DF2, so their agreement shows little. RPBE has no dispersion, and can leave a molecule unbound on those structures, which acts as a false barrier to its landing, so its kinetics means little for bulky precursors.", "network": "The steps were listed by rule: the loss of each ligand, the scissions of small fragments, chosen transfers of H and of ligands, and the ways to volatile products. A step outside that list may be faster. A metal complex or silane that any of our cycles doses is taken only in the pose in which it lands, even where a step makes it on the face. Some have a form that is lower by 0.2 to about 2 eV, so such a step can be far too slow.", "rates": "Harmonic transition-state theory, on the adsorbates' own modes less a saddle's lowest, with those under 50 cm⁻¹ raised to that, and ideal gases with their full entropy. There's no tunnelling, and equivalent paths count once. Diffusion and a molecule's landing in its adsorbed state are assumed to have no barrier. An atom joins or leaves a solid, with no barrier, as a bare adatom. On a flat face a lone one usually lies well above the solid, so the last ligand may leave more easily at a real step or island. A metal atom can also do so with one of the face's O, as at a kink, and in a further run with one halogen. Either can give etching, which may or may not be real. Where DFT's layers of a compound film's own elements, or of Al or Zn, gather into islands, atoms also pass straight between those and the solids, which can speed etching as well as growth, though a step's values are a lone adatom's. Other atoms first have to leave theirs.", "simulation": "Our own mean-field rate equations, with 15 sites a nm² and nothing fitted to measurements, ran from the clean face for up to 100 cycles. Residues can go on building up for thousands, so even a growth that isn't marked as still changing may later fall, or stop. By-products never return, one with a metal, Si or B but no C or H leaves no faster than its vapour pressure in that functional allows (where it isn't also a reactant, and the calculated solids and 100 Pa of O2 can make it up; RPBE's is often many powers of ten above the others', and can give false etching), and the face keeps its structure. In a cycle, residues stay on top and block the face, and a solid that their chemical potentials favour is only noted. The precursor was also run by itself, on the steps that all its cycles on this face share, and once more with its metal's carbides, nitrides, oxides and phosphides free to grow and one atomic layer of the film within reach. Any carbon of its own can also become graphite, with no barrier, in a third such run, and in no other. In those three its own O, and its N except on a nitride, are crowded as its other fragments are. No other solid has a surface of its own, so the model can miss the growth of an oxide that ends a real window. The cycles ended sooner only where they repeated exactly, or were very slow to integrate. Any others are marked as still changing if their deposit varied by over 5% plus 0.005 atoms a nm² in the last 30, unless they swing. A swing's mean can depend on the time steps. The metal and each calculated compound of the film's two elements can grow, with no barrier to nucleation or to mixing, though a bare metal atom reaches a compound only through its pure solid, and one atomic layer of the earlier film can react in each cycle, or in the whole of a reactant's run by itself. Many windows rest on that depth. Si or B that nothing takes up stays adsorbed, so its dose limits itself by assumption. Bare foreign adatoms that are under 1e-20 a site name no solid, unless the face also holds islands of them, or bare carbon chains.", "crowding": "A fragment's binding weakens as in DFT's layers of it, or of one with the same two or more atoms other than H, and steeply beyond the densest, which a small cell can make too sharp for a large ligand. Any other, and NH3, is raised by the layer's spreading pressure times its van der Waals footprint, and if it's volatile by at most its binding. Any attraction in DFT's layers is left out, unless single atoms gather into islands. A gas with a calculated vapour pressure counts as volatile above 1e-4 Pa, a sharp switch that can itself start or stop the growth. Only this cycle's own layers lend their curves, so another cycle on this face may crowd the same fragment differently. A molecule that may lie on top of the layer takes almost no room, so one that evaporates slowly can pile up past a layer. A metal complex's saddle is raised as its reactants are, and any other by the mean of its two sides. There are no hydrogen bonds between unlike species, so NH3 and H2O are hindered too much. In 5678 of our rev-vdW-DF2 calculations of a fragment or a saddle in a layer of another, made after this rule was chosen, the mean rise was 0.52 eV, and 0.80 eV by this rule, whose mean error was 0.50 eV (77% of the rises' mean size). 40% of those layers were of O, CO, Cl or F, and 75% on pure metals. A full layer can jam, since a step's products need their whole size in it, which can give a false lack of growth. Growth can be very sensitive to those sizes: making one residue 7% smaller cut one cycle's a hundredfold, and giving fragments that differ only in H their own sizes, in place of one, moved some onsets by over 200 K, in several functionals alike. The model also assumes that H crowds only H, that bare metal atoms crowd only each other, that a co-reactant's own O, N, halogen, Si, B, Al or Zn species crowd only each other (but for O beside a halide or oxide precursor), and that all the rest crowd each other. In DFT's layers those groups do crowd each other. The assumption stands in for a real layer's defects and for reactions on top of it, so the groups' amounts can add up to more than a real face holds. One further run has a single group."}, "checks_against_measurements": ["This model missed our pass mark against published processes (70% of each outcome right, and temperatures within 50 K, better than guessing their median and 75% in order). So did an earlier version, whose cases guided its changes. It ran at its own doses, on flat faces, and is fitted to no case, but wasn't built blind to any. Growth counted, self-limited or not, at any temperature that the paper tried, unless one foreign solid stayed favoured. The figures are rev-vdW-DF2's. Its new cases are too few for a pass. Of 6 processes that grew the metal, it grew it in 3, but all of those are just old cases with one more dose. In 6 that grew an oxide or a nitride, it grew no metal, but nothing else either. For 7 precursors, its temperatures of decomposition were a mean 219 K from the published ones (42% of the absolute temperature; +162 K with its sign), or 120 K (23%; +40 K) if their carbon can become graphite, against 85 K for guessing their median. Many of the published ones are only upper bounds, and one is disputed. On the old cases, which are no test of the changes, it grew the metal in 19 of the 24 that did (RPBE in 4, and rev-vdW-DF2 in 2 if every adsorbate crowds every other), and wrongly in 3 of the 11 that didn't. It was off by 78 K (16%; +58 K) in 18 lowest reported temperatures of growth, against 47 K for guessing, and by 267 K (50%; +255 K) in 8 of decomposition, or 126 K (24%; +37 K) with graphite, against 86 K. Temperatures outside 50 to 650 °C count as those ends, and without graphite 9 of the 15 precursors didn't decompose below 650 °C. Most of the processes that grew the metal burn the ligands of Ru, Rh or Ir, and none confirms the model's growth from a chloride, or of a silicide or an aluminide.", "The model also missed our pass mark on published processes for Co, Cu, Ni, Pt, W and four nitrides, with no silicide or aluminide among them. They were listed beforehand, but the model was then changed after runs on closely related cycles, and a few weren't calculated. In rev-vdW-DF2 it grew the metal in 13 of 15 that did (7 if every adsorbate crowds every other, and 4 in RPBE), though two of those were only a Cu precursor's own decomposition. The count stayed at 13 until more of nitrogen's steps were added, which made it 14, but that came after these results had been seen, so the gain is no test. It grew the metal in just 2 of 12 more that had been set aside as poorer tests. It grew a conducting nitride in 2 of 10 that did, and only from 450 °C. Of 28 that gave an oxide, another nitride or nothing, it wrongly grew the conductor in 11 (4 with that crowding), and nothing in 14. With O₂ or O₃ as the only co-reactant, all 12 processes of Co, Cu, Ni and W really gave oxides, but it gave the metal in 7. It was off by a mean 122 K (23% of the absolute temperature; +89 K with its sign) in 11 lowest reported temperatures of growth, most of all on the nitrides, against 79 K for guessing their median. In 11 temperatures of decomposition, many only bounds and none on Cu or Ni, it was off by 264 K (51%; +264 K), or 135 K (26%; +84 K) with graphite, against 66 K. Those figures count as 650 °C the 2 that didn't grow below that, and the 7 that didn't decompose (1 with graphite).", "Against the tabulated enthalpies of 26 whole reactions of 12 precursors (halides, carbonyls and RuO₄), for each molecule of precursor, the mean absolute error was 1.57 eV (47% of the mean size) in rev-vdW-DF2, 1.59 (47%) in r²SCAN+rVV10, 1.94 (57%) in optB88-vdW and 1.76 (52%) in RPBE. Every one was too far uphill in every method, so the methods' spread doesn't show this error. VASP repeated three of them in all but RPBE, and was a further 0.05 to 0.36 eV uphill (2% to 13% of the error). In rev-vdW-DF2, 93 differences between them of over 0.3 eV (5.1 on average) were 15% off, and 95% had the right sign. So rev-vdW-DF2 missed our pass mark (0.5 eV and 15%). For 3 that burn two precursors' ligands, the mean absolute error was 5.53 eV (8.9% of the mean size) in rev-vdW-DF2, 4.46 (7.1%) in r²SCAN+rVV10, 5.67 (9.1%) in optB88-vdW and 4.88 (7.8%) in RPBE. So rev-vdW-DF2 missed our pass mark (the same).", "Against 15 barriers of small molecules on Ru, Rh, Ir and NiAl, derived from measurements (three are those of functionals that match molecular beams, one of them RPBE), the mean absolute error was 0.41 eV (46% of the mean size) in rev-vdW-DF2, 0.50 (55%) in r²SCAN+rVV10, 0.35 (39%) in optB88-vdW and 0.16 (18%) in RPBE. On average rev-vdW-DF2 put the 7 from the gas 0.56 eV (77%) too low, the 5 splittings on the surface 0.29 eV (31%) too low and the 3 recombinations 0.28 eV (22%) too high. In rev-vdW-DF2, 29 differences between them of over 0.2 eV (0.87 on average) were 58% off, and 86% had the right sign. So rev-vdW-DF2 missed our pass mark (0.2 eV and 25%, with differences under 50% off and 85% right in sign). RPBE met it. Trends between faces are barely tested. No measured case had a halogen, a precursor or a large ligand, or was on Mo or a silicide.", "Against 9 binding energies of H, O and small molecules on Ru, Rh and Ir, derived from measurements, the mean absolute error was 0.33 eV (29% of the mean size) in rev-vdW-DF2, 0.49 (43%) in r²SCAN+rVV10, 0.33 (29%) in optB88-vdW and 0.29 (25%) in RPBE. In rev-vdW-DF2, all of them were too strong. RPBE's error is mostly that of NH₃ and two alkanes, which it binds too weakly or not at all. In rev-vdW-DF2, 7 differences between them of over 0.2 eV (0.61 on average) were 25% off, and 100% had the right sign. So rev-vdW-DF2 missed our pass mark (0.2 eV and 25%, with differences under 50% off and 85% right in sign). Trends between faces are barely tested. No measured case had a halogen, a precursor or a large ligand, or was on Mo or a compound."], "this_network": {"fragments": 25, "steps": {"with a saddle": 30, "with no saddle on their lowest proposed path": 1, "with an estimated top": 2, "dropped, since a fragment of theirs falls apart by itself": 1}, "layers": 6}, "how_steps_are_given": "Each functional's list is the reaction energy and the barrier (electronic, in eV), and log10 of the rate constant per second at 200, 300 and 400 °C. All are for the bare face, and count from reactants that lie apart, so crowding changes them. A rate is the constant times each reactant's coverage, and a landing's is for one site at its dose's pressure. The bonds and the prefactor are rev-vdW-DF2's, and the prefactor goes with the electronic barrier at 300 °C. The lists of fastest steps rank only scissions, chosen transfers and desorption, and not additions or most other reverse steps, which may be faster.", "cycle": {"simulation": "rev-vdW-DF2's at 400 °C", "outcome": "no growth of TiSi", "route": "A closed route for one unit of film, which doesn't run at any useful rate. It's pieced together from the commonest steps in any of that simulation's cycles, with a preference for taking up a co-reactant and for ordinary by-products.", "net": {"reaction": "TiBr4(g) + 3/2 SiH4(g) → TiSi(s) + 1/2 SiBr2(g) + 3/2 H2(g) + 3 HBr(g)", "electronic energy, and free energy at 200, 300 and 400 °C with each gas at 1 bar, in eV": {"rev-vdW-DF2": [3.02, 1.44, 1.14, 0.84], "r²SCAN+rVV10": [3.36, 1.79, 1.49, 1.19], "optB88-vdW": [3.44, 1.86, 1.56, 1.26], "RPBE": [3.2, 1.63, 1.33, 1.03]}, "agreement": "The functionals agree on the sign at 300 °C, where they differ by up to 0.42 eV, or 30% of its mean size.", "by_other_methods": {"about": "Enthalpy at 298 K, partly from measurement. The gases and the solid's free atoms are in each method, in Gaussians, with rev-vdW-DF2's vibrations. The atoms condense by their elements' measured enthalpies of sublimation (CRC Handbook, 2000), and a compound forms from its elements in rev-vdW-DF2. It has no spin–orbit coupling, whose lowering of a heavy atom would put deposition further downhill. No rate or simulation uses it. Against the tabulated enthalpies of 12 reductions of gaseous halides and oxides by H₂, the mean absolute error was 0.46 eV (20% of the mean size) in ωB97M-V, 0.55 (23%) in ωB97M(2) and 0.35 (15%) in CCSD(T). So ωB97M-V missed our pass mark (0.5 eV and 15%). On the 26 reactions by which the slabs' methods were checked, the mean absolute error was 0.72 eV (21% of the mean size) in ωB97M-V, 0.85 (25%) in ωB97M(2) and 0.32 (9.4%) in CCSD(T). On the 3 that burn ligands, the mean absolute error was 1.68 eV (2.7% of the mean size) in ωB97M-V, 1.68 (2.7%) in ωB97M(2) and 0.32 (2.1%) in CCSD(T) (on the 1 that gave a value). No scored case had Rh or Ir.", "enthalpy_at_25_°C_eV": {"CCSD(T)": 2.52, "ωB97M-V": 1.85, "ωB97M(2)": 2.63}}}, "doses": [{"dose": "TiBr4", "sum": "TiBr4(g) + 1/2 Si* → TiBr3* + 1/2 SiBr2(g)", "steps": [{"step": "TiBr4(g) → TiBr4*", "rev-vdW-DF2": [-2.52, 0.0, 3.6, 3.6, 3.5], "r²SCAN+rVV10": [-2.5, 0.0, 3.6, 3.6, 3.5], "optB88-vdW": [-2.49, 0.0, 3.6, 3.6, 3.5], "RPBE": [-0.67, 0.0, 3.6, 3.6, 3.5]}, {"step": "TiBr4* → TiBr3* + Br*", "times": "1/2", "rev-vdW-DF2": [-0.24, 0.13, 11.1, 11.4, 11.6], "r²SCAN+rVV10": [-0.33, 0.05, 12.0, 12.1, 12.2], "optB88-vdW": [-0.29, 0.08, 11.7, 11.8, 11.9], "RPBE": [-0.53, 0.0, 12.5, 12.5, 12.6], "bonds_at_the_saddle": "Ti–Br 3.24 Å", "log10_prefactor": 12.5}, {"step": "TiBr4* + Si* → TiBr3* + SiBr*", "times": "1/2", "rev-vdW-DF2": [0.0, 0.58, 6.0, 7.1, 7.8], "r²SCAN+rVV10": [0.0, 0.52, 6.6, 7.6, 8.3], "optB88-vdW": [-0.05, 0.55, 6.3, 7.3, 8.0], "RPBE": [-0.23, 0.41, 7.8, 8.5, 9.1], "bonds_at_the_saddle": "Ti–Br 3.29 Å, Br–Si 2.36 Å", "log10_prefactor": 12.2}, {"step": "SiBr* + Br* → SiBr2*", "times": "1/2", "rev-vdW-DF2": [-0.05, 0.07, 11.9, 12.0, 12.1], "r²SCAN+rVV10": [-0.05, 0.13, 11.3, 11.5, 11.7], "optB88-vdW": [0.01, 0.1, 11.6, 11.8, 11.9], "RPBE": [0.04, 0.18, 10.7, 11.1, 11.3], "bonds_at_the_saddle": "Br–Si 3.13 Å", "log10_prefactor": 12.7}, {"step": "SiBr2* → SiBr2(g)", "times": "1/2", "rev-vdW-DF2": [2.7, 2.7, -10.9, -6.1, -2.7], "r²SCAN+rVV10": [2.84, 2.84, -12.3, -7.3, -3.7], "optB88-vdW": [2.65, 2.65, -10.3, -5.6, -2.3], "RPBE": [1.63, 1.63, 0.5, 3.3, 5.3], "log10_prefactor": 17.7}]}, {"dose": "SiH4", "sum": "TiBr3* + 3/2 SiH4(g) → TiSi(s) + 3/2 H2(g) + 3 HBr(g) + 1/2 Si*", "steps": [{"step": "TiBr3* → TiBr2* + Br*", "rev-vdW-DF2": [0.45, 0.48, 7.5, 8.4, 9.0], "r²SCAN+rVV10": [0.52, 0.59, 6.3, 7.4, 8.1], "optB88-vdW": [0.43, 0.5, 7.3, 8.2, 8.9], "RPBE": [0.29, 0.53, 6.9, 7.9, 8.6], "bonds_at_the_saddle": "Ti–Br 3.28 Å", "log10_prefactor": 12.6}, {"step": "TiBr2* → TiBr* + Br*", "rev-vdW-DF2": [1.06, 1.06, 2.0, 3.9, 5.2], "r²SCAN+rVV10": [0.96, 0.96, 3.3, 5.2, 6.4], "optB88-vdW": [1.02, 1.02, 2.7, 4.5, 5.7], "RPBE": [0.96, 0.96, 2.8, 4.6, 5.8], "bonds_at_the_saddle": "Ti–Br 3.99 Å", "log10_prefactor": 13.3}, {"step": "SiH4(g) → SiH4*", "times": "3/2", "rev-vdW-DF2": [-1.13, 0.0, 5.2, 5.1, 5.1], "r²SCAN+rVV10": [-1.2, 0.0, 5.2, 5.1, 5.1], "optB88-vdW": [-1.04, 0.0, 5.2, 5.1, 5.1], "RPBE": [-0.48, 0.0, 5.2, 5.1, 5.1]}, {"step": "TiBr* → Ti* + Br*", "rev-vdW-DF2": [1.04, 1.07, 1.0, 3.0, 4.4], "r²SCAN+rVV10": [1.15, 1.2, -0.4, 1.8, 3.4], "optB88-vdW": [1.02, 1.08, 0.9, 2.9, 4.3], "RPBE": [1.06, 1.17, -0.1, 2.1, 3.6], "bonds_at_the_saddle": "Ti–Br 5.14 Å", "log10_prefactor": 12.4}, {"step": "SiH4* → SiH3* + H*", "times": "3/2", "rev-vdW-DF2": [-0.07, 0.27, 11.2, 11.6, 11.9], "r²SCAN+rVV10": [-0.09, 0.32, 10.7, 11.2, 11.5], "optB88-vdW": [-0.02, 0.3, 10.9, 11.4, 11.7], "RPBE": [0.03, 0.3, 11.0, 11.4, 11.7], "bonds_at_the_saddle": "Si–H 2.15 Å", "log10_prefactor": 14.0}, {"step": "SiH3* → SiH2* + H*", "times": "3/2", "rev-vdW-DF2": [0.07, 0.23, 11.3, 11.6, 11.9], "r²SCAN+rVV10": [0.11, 0.27, 10.8, 11.2, 11.6], "optB88-vdW": [0.09, 0.26, 10.9, 11.3, 11.6], "RPBE": [0.13, 0.25, 11.0, 11.4, 11.7], "bonds_at_the_saddle": "Si–H 1.98 Å", "log10_prefactor": 13.6}, {"step": "SiH2* → SiH* + H*", "times": "3/2", "rev-vdW-DF2": [0.24, 0.61, 7.6, 8.7, 9.4], "r²SCAN+rVV10": [0.31, 0.66, 7.2, 8.3, 9.1], "optB88-vdW": [0.26, 0.64, 7.3, 8.4, 9.2], "RPBE": [0.34, 0.63, 7.5, 8.6, 9.3], "bonds_at_the_saddle": "Si–H 2.12 Å", "log10_prefactor": 14.1}, {"step": "SiH* → Si* + H*", "times": "3/2", "rev-vdW-DF2": [-0.08, 0.28, 10.8, 11.2, 11.5], "r²SCAN+rVV10": [-0.12, 0.32, 10.4, 10.9, 11.3], "optB88-vdW": [-0.01, 0.36, 9.9, 10.5, 10.9], "RPBE": [-0.06, 0.32, 10.3, 10.8, 11.2], "bonds_at_the_saddle": "Si–H 2.03 Å", "log10_prefactor": 13.7}, {"step": "Br* + H* → HBr*", "times": "3", "rev-vdW-DF2": [1.27, 1.32, -0.2, 2.2, 4.0], "r²SCAN+rVV10": [1.31, 1.36, -0.7, 1.9, 3.7], "optB88-vdW": [1.31, 1.36, -0.7, 1.9, 3.7], "RPBE": [1.16, 1.2, 1.0, 3.3, 4.9], "bonds_at_the_saddle": "Br–H 1.46 Å", "log10_prefactor": 13.8}, {"step": "HBr* → HBr(g)", "times": "3", "rev-vdW-DF2": [0.53, 0.53, 9.5, 10.3, 10.9], "r²SCAN+rVV10": [0.56, 0.56, 9.2, 10.1, 10.7], "optB88-vdW": [0.56, 0.56, 9.2, 10.1, 10.7], "RPBE": [0.1, 0.1, 13.0, 13.1, 13.1], "log10_prefactor": 15.0}, {"step": "2 H* → H2*", "times": "3/2", "rev-vdW-DF2": [0.11, 0.74, 6.3, 7.6, 8.5], "r²SCAN+rVV10": [0.14, 0.79, 5.8, 7.2, 8.2], "optB88-vdW": [0.07, 0.74, 6.3, 7.6, 8.6], "RPBE": [-0.01, 0.69, 6.8, 8.0, 8.9], "bonds_at_the_saddle": "H–H 1.36 Å", "log10_prefactor": 14.1}, {"step": "H2* → H2(g)", "times": "3/2", "rev-vdW-DF2": [0.38, 0.38, 11.3, 11.9, 12.2], "r²SCAN+rVV10": [0.42, 0.42, 10.9, 11.5, 12.0], "optB88-vdW": [0.36, 0.36, 11.6, 12.1, 12.4], "RPBE": [0.17, 0.17, 13.0, 13.1, 13.1], "log10_prefactor": 15.2}, {"step": "Ti* → Ti(s)", "reaction_energy_eV": {"rev-vdW-DF2": -1.12, "r²SCAN+rVV10": -0.99, "optB88-vdW": -1.12, "RPBE": -1.08}}, {"step": "1/2 Ti(s) + Si* → 1/2 TiSi2(s)", "times": "2", "reaction_energy_eV": {"rev-vdW-DF2": -1.04, "r²SCAN+rVV10": -1.15, "optB88-vdW": -0.98, "RPBE": -1.05}}, {"step": "TiSi2(s) → TiSi(s) + Si*", "reaction_energy_eV": {"rev-vdW-DF2": 0.32, "r²SCAN+rVV10": 0.33, "optB88-vdW": 0.24, "RPBE": 0.34}}]}]}, "competing_reactions": {"fastest_steps_of_each_reactant_and_ligand": {"TiBr4*": [{"step": "TiBr4* → TiBr3* + Br*", "values": "as above"}, {"step": "TiBr4* + Si* → TiBr3* + SiBr*", "values": "as above"}, {"step": "TiBr4* + SiH3* → TiBr3* + SiH3Br*", "rev-vdW-DF2": [-0.07, 0.75, 4.7, 6.2, 7.2], "r²SCAN+rVV10": [-0.14, 0.82, 3.9, 5.5, 6.6], "optB88-vdW": [-0.07, 0.7, 5.3, 6.6, 7.6], "RPBE": [-0.29, 0.73, 4.9, 6.3, 7.3], "bonds_at_the_saddle": "Ti–Br 3.58 Å, Br–Si 3.03 Å", "log10_prefactor": 12.8}, {"step": "TiBr4* → TiBr4(g)", "rev-vdW-DF2": [2.52, 2.52, -8.7, -4.2, -1.1], "r²SCAN+rVV10": [2.5, 2.5, -8.5, -4.0, -0.9], "optB88-vdW": [2.49, 2.49, -8.4, -3.9, -0.8], "RPBE": [0.67, 0.67, 11.1, 12.1, 12.8], "log10_prefactor": 18.0}], "SiH4*": [{"step": "SiH4* → SiH3* + H*", "values": "as above"}, {"step": "SiH4* → SiH4(g)", "rev-vdW-DF2": [1.13, 1.13, 4.7, 6.7, 8.1], "r²SCAN+rVV10": [1.2, 1.2, 4.1, 6.2, 7.6], "optB88-vdW": [1.04, 1.04, 5.8, 7.6, 8.8], "RPBE": [0.48, 0.48, 11.7, 12.5, 13.0], "log10_prefactor": 16.7}, {"step": "SiH4* + Br* → SiH3* + HBr*", "note": "Its top isn't a converged saddle, but is held where a learned potential's was.", "rev-vdW-DF2": [1.2, -0.7, 1.9, 3.8], "r²SCAN+rVV10": [1.22, 1.53, -1.6, 1.2, 3.1], "optB88-vdW": [1.29, 1.51, -1.4, 1.4, 3.3], "RPBE": [1.18, 1.44, -0.7, 1.9, 3.8], "log10_prefactor": 14.6}]}, "the_precursor_alone": {"about": "One dose and purge of the precursor on the clean face at 400 °C, in rev-vdW-DF2's simulation.", "gases_given_off_less_taken_up_per_nm2": {"TiBr4(g)": -1.7, "TiBr3(g)": 0.56}, "left_on_each_nm2": {"Br*": 1.7, "TiBr3*": 1.1, "Si*": 0.32}, "one_of_its_routes": "TiBr4(g) → TiBr3* + Br*", "steps": [{"step": "TiBr4(g) → TiBr4*", "values": "as above"}, {"step": "TiBr4* → TiBr3* + Br*", "values": "as above"}]}, "by_thermodynamics": {"about": "Each reactant's most favourable overall reaction by itself or with the film, whatever its rate, among the calculated solids and this network's gases, by rev-vdW-DF2's free energy at 300 °C.", "TiBr4": "none", "SiH4": {"reaction": "TiSi(s) + SiH4(g) → TiSi2(s) + 2 H2(g)", "electronic energy, and free energy at 200, 300 and 400 °C with each gas at 1 bar, in eV": {"rev-vdW-DF2": [-0.32, -0.86, -0.96, -1.06], "r²SCAN+rVV10": [-0.2, -0.74, -0.84, -0.94], "optB88-vdW": [-0.1, -0.64, -0.74, -0.84], "RPBE": [-0.08, -0.61, -0.71, -0.82]}, "agreement": "The functionals agree on the sign at 300 °C, where they differ by up to 0.25 eV, or 31% of its mean size."}}, "decomposition_in_the_gas": {"method": "Single points in Gaussian bases in our DFT code, on PBE0-D3(BJ) structures, for the single steps that a search with the learned potential OrbMol-v2 found likeliest. Saddles have transition-state theory's rates, and bonds that break without one a ceiling, from rejoining at every collision. The rates are for 10 Pa of the vapour in 100 Pa of N2, and are forward ones alone, so less is lost where the products rejoin. Surfaces, chains and routes of several steps aren't counted, and can be far faster. Against 5 measured rates of silanes' and aluminium alkyls' eliminations at high pressure, the rates were off by a mean factor of 18.1 in ωB97M-V, 19.8 in PBE0-D3(BJ) and 86.0 in r²SCAN-D4. As free-energy barriers, in ωB97M-V, 8 differences between them of over 0.2 eV (0.68 on average) were 29% off, and 100% had the right sign. So ωB97M-V missed our pass mark (tenfold, with differences under 50% off and 85% right in sign). No transition metal's rate was checked, nor the slowing at low pressure. These rates aren't in the simulation.", "TiBr4": {"fastest_at_400_°C": "TiBr4 → TiBr3 + Br", "doubts": ["Some of these results are doubtful; see the notes after them."], "log10 of a ceiling on the calculated channels' forward rate per second at 200, 300 and 400 °C": {"ωB97M-V": [-13.8, -9.1, -5.9], "PBE0-D3(BJ)": [-16.9, -11.6, -7.9], "r²SCAN-D4": [-20.5, -14.4, -10.3], "ωB97M(2)": [-18.9, -13.2, -9.3], "CCSD(T)": [-18.2, -12.6, -8.8]}, "notes_on_the_results": {"doubts": ["ωB97M-V's energy of TiBr4 → TiBr3 + Br is 44 kJ/mol below CCSD(T)'s 334 (both electronic), so the main value is unsure."]}}, "SiH4": {"fastest_at_400_°C": "SiH4 → SiH2 + H2", "doubts": ["This molecule is one of the check's. At 837 °C and high pressure, ωB97M-V's rate for single molecules is 7.4 times too slow."], "log10 of the calculated channels' forward rate per second at 200, 300 and 400 °C": {"ωB97M-V": [-13.9, -9.4, -6.3], "PBE0-D3(BJ)": [-14.8, -10.2, -6.9], "r²SCAN-D4": [-15.2, -10.5, -7.2], "ωB97M(2)": [-14.9, -10.2, -7.0], "CCSD(T)": [-14.4, -9.8, -6.7]}}}}, "simulated_growth": {"about": "Simulated every 25 °C. Growth is the metal's atoms a nm² in the last cycle, and counts from 0.15. It's unlimited, as in chemical vapour deposition, if it's over 30 or if a dose of the precursor by itself still deposits over a quarter as much after 200 to 1,900 s of it, on the shared steps, which lack any traps or routes that this cycle's add. That deposit may then still be changing, by tenfold or more. What one reactant deposits otherwise is named at about that share, and etching is a net loss of the metal. Such rates assume an endless supply of gas. Self-limited growth needn't be saturated, since the cycle may clear the residues that stop a reactant by itself. A window is where growth is self-limited, the metal's share of the deposit is within 9 at.% of the film's, the precursor doesn't go on depositing with its residues, and no foreign solid is named. One is named only if it's favoured at the end of every dose (in unlimited growth, of the precursor's), among the elements and the incomplete set of compounds, nearly all binary, that were calculated. The face also has to hold over one atom a nm² of each of its foreign elements, even if only in whole ligands, so a solid may be favoured within a window too. Of several, the one that gains most for each of its atoms is named, though another may be more stable. Where the cycles swing, and no solid passes that test in all of them, one that passes it in over half of them is named. All four functionals put every checked deposition from a halide, a carbonyl or RuO4 too far uphill, by about half of its enthalpy's mean size, so a lack of growth, or etching, may be false even where they agree.", "rev-vdW-DF2": {"outcomes": {"50 to 525 °C": "no growth of TiSi", "550 °C": "no growth of TiSi; a dose converts or removes nearly all of the main solid within reach, so the amounts may depend on that assumed depth", "575 to 650 °C": "etching; a dose converts or removes nearly all of the main solid within reach, so the amounts may depend on that assumed depth"}, "°C": [100, 150, 200, 250, 300, 350, 400], "Ti in a cycle": [0, 0, 0, 0, 0, 0, 0], "Si in a cycle": [0, 0, 0, 0, 0, 0, 0], "Ti from the precursor alone": [0, 0, 0, 0, 0, 0, -0.0094], "where_the_layer_swings_from_cycle_to_cycle_so_that_the_last_ones'_mean_is_given": "375 to 400 °C", "at_400_°C_where_the_cycles_give_no_growth": {"left_on_each_nm2": {"Si*": 15, "Br*": 1.4, "TiBr3*": 1.0}}}, "r²SCAN+rVV10": {"outcomes": {"50 to 500 °C": "no growth of TiSi", "525 °C": "no growth of TiSi; a dose converts or removes nearly all of the main solid within reach, so the amounts may depend on that assumed depth", "550 to 650 °C": "etching; a dose converts or removes nearly all of the main solid within reach, so the amounts may depend on that assumed depth"}, "°C": [100, 150, 200, 250, 300, 350, 400], "Ti in a cycle": [0, 0, 0, 0, 0, 0, 0], "Si in a cycle": [0, 0, 0, 0, 0, 0, 0], "Ti from the precursor alone": [0, 0, 0, 0, 0, -0.008, -0.037], "where_the_layer_swings_from_cycle_to_cycle_so_that_the_last_ones'_mean_is_given": "400 °C", "at_400_°C_where_the_cycles_give_no_growth": {"left_on_each_nm2": {"Si*": 15, "Br*": 3.9}}}, "optB88-vdW": {"outcomes": {"50 to 450 °C": "no growth of TiSi", "475 to 525 °C": "no growth of TiSi; a dose converts or removes nearly all of the main solid within reach, so the amounts may depend on that assumed depth", "550 to 650 °C": "etching; a dose converts or removes nearly all of the main solid within reach, so the amounts may depend on that assumed depth"}, "°C": [100, 150, 200, 250, 300, 350, 400], "Ti in a cycle": [0, 0, 0, 0, 0, 0, 0], "Si in a cycle": [0, 0, 0, 0, 0, 0, 0.0055], "Ti from the precursor alone": [0, 0, 0, 0, 0, 0, -0.019], "where_the_layer_swings_from_cycle_to_cycle_so_that_the_last_ones'_mean_is_given": "325 °C", "at_400_°C_where_the_cycles_give_no_growth": {"left_on_each_nm2": {"Si*": 14, "TiBr3*": 1.6, "Br*": 0.66}, "most_limiting_step": "TiBr* → Ti* + Br*, in the dose and purge of SiH4. Its barrier on the bare face is 1.08 eV. Made ten times faster both ways, it raises the growth a few cycles later from 0.0028 to 0.024, the most of 16 tried that pile up no residue. Over the last 20 of 200 more cycles the mean growth is 0.024 with that haste, and 0.0028 without. It makes a bare adatom, which real growth may not need."}}, "RPBE": {"outcomes": {"50 to 375 °C": "no growth of TiSi", "400 to 425 °C": "no growth of TiSi; a dose converts or removes nearly all of the main solid within reach, so the amounts may depend on that assumed depth", "450 to 650 °C": "etching; a dose converts or removes nearly all of the main solid within reach, so the amounts may depend on that assumed depth"}, "°C": [100, 150, 200, 250, 300, 350, 400], "Ti in a cycle": [0, 0, 0, 0, 0, 0, 0], "Si in a cycle": [0, 0, 0, 0, 0, 0, 0], "Ti from the precursor alone": [0, 0, 0, 0, 0, -0.051, "etches all within reach"], "at_400_°C_where_the_cycles_give_no_growth": {"left_on_each_nm2": {"Si*": 14, "Br*": 0.15}}}, "rev-vdW-DF2, if every adsorbate crowds every other": {"50 to 550 °C": "no growth of TiSi", "575 to 650 °C": "etching; a dose converts or removes nearly all of the main solid within reach, so the amounts may depend on that assumed depth"}, "rev-vdW-DF2, if a metal atom can join or leave the film with one halogen, as at a kink": {"50 to 250 °C": "no growth of TiSi", "275 to 450 °C": "self-limited growth, off the film's composition", "475 °C": "no growth of TiSi", "500 to 525 °C": "etching", "550 to 650 °C": "etching; a dose converts or removes nearly all of the main solid within reach, so the amounts may depend on that assumed depth"}}, "one_simulated_cycle": {"about": "The mean of the last 30 of the 100 cycles, which swing, of rev-vdW-DF2's simulation at 400 °C, on each nm². Only the largest amounts are given.", "doses": [{"dose": "TiBr4", "gases_given_off_less_taken_up": {"TiBr4(g)": -0.6, "TiBr3(g)": 0.43, "SiBr2(g)": 0.2}, "left_after_its_purge": {"Si*": 15, "Br*": 1.6, "TiBr3*": 1.2}, "change_in_solids": {}}, {"dose": "SiH4", "gases_given_off_less_taken_up": {"H2(g)": 0.4, "SiH4(g)": -0.22, "TiBr4(g)": 0.17, "SiH3Br(g)": 0.019, "HBr(g)": 0.019}, "left_after_its_purge": {"Si*": 15, "Br*": 1.4, "TiBr3*": 1.0}, "change_in_solids": {}}]}, "simulated_window_up_to_400_°C": {"rev-vdW-DF2": "none", "r²SCAN+rVV10": "none", "optB88-vdW": "none", "RPBE": "none", "agreement": "No functional has one.", "rev-vdW-DF2, if every adsorbate crowds every other": "none", "rev-vdW-DF2, if a metal atom can join or leave the film with one halogen, as at a kink": "none"}}